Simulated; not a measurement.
{"formula": "LiZrPdGa", "space_group": "F-43m", "property": "relaxed structure and formation energy", "method": {"name": "r²SCAN", "program": "dft", "known_error": "On alloys and other crystals with few anions or none in our tests, it missed measured formation enthalpies by 0.05 eV per atom and volumes by 1.5% on average. Its competing phases and elements may have used any of our builds. Put on one zero, their energies agreed within 0.13 meV per atom in nine of ten, but about one magnetic run in fifty ended in another state."}, "notes": ["A learned potential took the relaxation's first steps, and DFT finished it. No distortion of lower symmetry was looked for, except any that an order of spins or orbitals brings, so the crystal may be unstable against one.", "The hull is built from a list of measured and predicted phases of these elements, in the same method. Most of those were relaxed by a learned potential and then loosely by DFT, which in a few left the potential's cell as it was.", "In our tests the cohesive energies of 22 transition metals missed by 0.4 eV per atom on average, and a compound carries its elements' errors in proportion.", "Our list of phases has no other structure of this formula, so none was compared.", "In an intermetallic compound, boride, carbide or silicide of a transition metal, the gap in r²SCAN can be too wide as well as too narrow."], "structure": {"cell": {"a": 6.301}, "sites": [["Li", "4a", 0, 0, 0], ["Zr", "4c", 0.25, 0.25, 0.25], ["Pd", "4b", 0.5, 0.5, 0.5], ["Ga", "4d", 0.75, 0.75, 0.75]], "relaxed_in": "r²SCAN", "before_relaxation": {"source": "a calculated one from the Alexandria database", "space_group": "F-43m", "cell": {"a": 6.346}, "sites": [["Li", "4a", 0, 0, 0], ["Zr", "4c", 0.25, 0.25, 0.25], ["Pd", "4b", 0.5, 0.5, 0.5], ["Ga", "4d", 0.75, 0.75, 0.75]]}}, "values": {"formation_energy_eV_per_atom": -0.672, "energy_above_hull_meV_per_atom": 0, "cohesive_energy_eV_per_atom": 4.22, "band_gap_eV": 0.95, "gap_is_direct": false, "least_direct_gap_eV": 1.39, "density_g_per_cm3": 7.28, "volume_Å3_per_atom": 15.63, "magnetic_order": "none", "dimensions_of_bonding": 3, "is_polar": false, "nearest_neighbours_Å": {"Li–Ga": 2.73, "Li–Zr": 2.73, "Zr–Pd": 2.73}, "neighbours": {"Li": "4 Zr at 2.73 Å, 4 Ga at 2.73 Å and 6 Pd at 3.15 Å", "Zr": "4 Pd at 2.73 Å, 4 Li at 2.73 Å and 6 Ga at 3.15 Å", "Pd": "4 Zr at 2.73 Å, 4 Ga at 2.73 Å and 6 Li at 3.15 Å", "Ga": "4 Li at 2.73 Å, 4 Pd at 2.73 Å and 6 Zr at 3.15 Å"}, "lowest_mixture_of_other_formulas": [{"formula": "Li2PdGa", "space_group": "F-43m", "share_of_atoms": 0.387, "formation_energy_eV_per_atom": -0.539, "structure_is_from": "the Materials Project"}, {"formula": "ZrGa", "space_group": "I4_1/amd", "share_of_atoms": 0.306, "formation_energy_eV_per_atom": -0.724, "structure_is_from": "the Materials Project"}, {"formula": "Zr7Pd10", "space_group": "Cmce", "share_of_atoms": 0.235, "formation_energy_eV_per_atom": -0.75, "structure_is_by_analogy": true}, {"formula": "Li15Pd4", "space_group": "I-43d", "share_of_atoms": 0.072, "formation_energy_eV_per_atom": -0.232, "structure_is_from": "the Materials Project"}], "energy_above_that_mixture_meV_per_atom": -48}, "notes_on_the_results": {"notes": ["The formation energy is relative to bcc Li, ω-Zr (lower in r²SCAN than its usual form), fcc Pd (ferromagnetic in r²SCAN, unlike the real metal; the moments lower that metal by about 10 meV per Pd atom) and α-Ga.", "No moments survive from a start with parallel spins.", "The band gap is indirect, from a point near k = (0.32, 0.32, 0) to X. The least direct gap lies at X. Here k is in the reciprocal axes of the conventional cell."]}, "run_times": {"relaxation_and_ground_state": ["The learned potential PET-MAD, first guess at the structure, which DFT may not use (4 atoms): 15 s on 4 vCPUs (AMD EPYC).", "r²SCAN single point, 2 runs (4 atoms): 6 s (9×9×9 k-mesh) and 9 s (5×5×5 k-mesh, spin-polarised) on 4 vCPUs (Intel Xeon).", "r²SCAN relaxation (4 atoms, 5×5×5 k-mesh, 5 steps): 7 s on 4 vCPUs (Intel Xeon).", "r²SCAN single point with band energies, 3 runs (4 atoms, 5×5×5 k-mesh): from 7 s (bands at 17 k-points) to 8 s (bands at 49 k-points) on 4 vCPUs (Intel Xeon), summing to 22 s.", "Together these used 3.9 vCPU-minutes."]}}